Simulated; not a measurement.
{"formula": "TmWO4Cl", "space_group": "P-1", "property": "lattice thermal conductivity", "of": {"temperature_K": 600}, "method": {"name": "the phonons' Boltzmann equation with three-phonon, four-phonon and isotope scattering, and wave-like tunnelling between branches, on forces from r²SCAN", "program": "Our DFT code, phono3py 4.13 and FourPhonon 1.3, with our own scripts for the force constants", "known_error": "In our test of r²SCAN near 300 K on 7 crystals with such strongly damped phonons, it was typically a factor of 1.4 from the measured value, and mostly too low."}, "notes": ["The crystal is taken as perfectly ordered, and any mixing of its elements on one kind of site, as in a solid solution, would usually lower the conductivity, and greatly if their masses differ widely.", "The conductivity is a mean over directions, for the perfect lattice as it is at 0 K, whether or not that survives to this temperature.", "The force constants were fitted to the forces in 142 randomly displaced supercells, with Born charges found by perturbation theory in our DFT code with r²SCAN.", "The strongest bonds set the cubic forces' share, which says little of a loosely held atom.", "The carriers' medians are weighted by the heat that each mode carries, and that of the free path needn't be the product of the other two. These medians follow whichever modes still carry the heat, so more scattering can raise them.", "Branches are counted from the lowest at each wavevector.", "The phonons' mesh has 567 wavevectors, and a listed mode's share of the heat is that of all its equivalent wavevectors together. The modes nearest Γ also stand for the longer waves that the mesh misses, so their shares, and those of the lowest frequencies, depend on the mesh. The four-phonon rates are sampled at random, so the lifetime and share of a mode that is scattered mostly that way can be far off.", "Tunnelling between branches is in the conductivity, and is left out of the shares of the heat and of the medians.", "The 4f levels of Tm, which scatter phonons and hold heat in a real crystal, are left out.", "Wavevectors q are in the reciprocal axes of the conventional cell.", "Our tests of these vibrations against measurement had no crystal with a partly filled 4f shell in the core.", "The values leave out spin–orbit coupling.", "The remaining notes are on the crystal's structure and ground state.", "Tm is calculated as trivalent, with its 4f electrons held in the core, so their moment and levels are left out. Its PAW file is pslibrary's, regenerated with an added f projector that was set by agreement with VASP.", "Tm's empty 4f level may really lie below the conduction band, and narrow the gap.", "The gap in r²SCAN is usually too narrow, unless a real 4f level lies inside it.", "The ground state's values with spin–orbit coupling are our DFT code's without it, plus the changes that VASP finds in r²SCAN, since our DFT code can't add it with our PAW files that hold 4f electrons in the core."], "caution": "Some of these results are doubtful; see the notes after them.", "values": {"conductivity_W_per_m_K": 1.4, "conductivity_by_axis_W_per_m_K": {"a": 1.3, "b": 1.5, "c": 1.4}, "principal_conductivities_W_per_m_K": [1.3, 1.4, 1.6], "isotopically_pure_conductivity_W_per_m_K": 1.4, "conductivity_in_100_nm_grains_W_per_m_K": 1.3, "conductivity_by_axis_within_one_100_nm_grain_W_per_m_K": {"a": 1.2, "b": 1.3, "c": 1.3}, "frequency_below_which_heat_is_carried_in_100_nm_grains_cm-1": {"50%": 48, "90%": 308}, "percent_of_heat_by_the_lowest_three_branches_in_100_nm_grains": 69, "lattice_thermal_diffusivity_mm2_per_s": 0.64, "isochoric_heat_capacity_MJ_per_m3_K": 2.26, "heat_carriers": {"median_free_path_nm": 9.3, "median_speed_km_per_s": 2.2, "median_lifetime_ps": 3.8, "percent_of_heat_capacity_that_carries_half_the_heat": 1.0}, "frequency_below_which_heat_is_carried_cm-1": {"50%": 43, "90%": 280}, "percent_of_heat_by_frequency_cm-1": {"0 to 100": 78, "100 to 200": 9, "200 to 300": 4, "300 to 400": 2, "400 to 500": 0, "500 to 600": 0, "600 to 700": 0, "700 to 800": 1, "800 to 900": 3, "over 900": 2}, "percent_of_heat_by_branch": {"1": 25, "2": 30, "3": 18, "4": 2, "5": 1, "6": 1, "7 to 42": 23}, "modes_that_carry_the_most_heat": [{"branch": 2, "at": "q = (0, 1/9, 0)", "equivalent_wavevectors": 2, "frequency_cm-1": 17, "speed_km_per_s": 3.2, "lifetime_ps": 22, "percent_of_heat": 2.2}, {"branch": 3, "at": "q = (0, 1/9, 0)", "equivalent_wavevectors": 2, "frequency_cm-1": 29, "speed_km_per_s": 4.7, "lifetime_ps": 11, "percent_of_heat": 2.2}, {"branch": 2, "at": "q = (0, 0, 1/7)", "equivalent_wavevectors": 2, "frequency_cm-1": 18, "speed_km_per_s": 2.4, "lifetime_ps": 29, "percent_of_heat": 1.9}, {"branch": 3, "at": "q = (1/9, 0, 0)", "equivalent_wavevectors": 2, "frequency_cm-1": 27, "speed_km_per_s": 3.9, "lifetime_ps": 9.8, "percent_of_heat": 1.6}, {"branch": 2, "at": "q = (1/9, 0, 0)", "equivalent_wavevectors": 2, "frequency_cm-1": 19, "speed_km_per_s": 3.0, "lifetime_ps": 17, "percent_of_heat": 1.5}, {"branch": 1, "at": "q = (0, 0, 1/7)", "equivalent_wavevectors": 2, "frequency_cm-1": 13, "speed_km_per_s": 2.0, "lifetime_ps": 32, "percent_of_heat": 1.5}, {"branch": 3, "at": "q = (1/9, 1/9, 0)", "equivalent_wavevectors": 2, "frequency_cm-1": 37, "speed_km_per_s": 4.5, "lifetime_ps": 6.7, "percent_of_heat": 1.4}, {"branch": 1, "at": "q = (0, 1/9, 0)", "equivalent_wavevectors": 2, "frequency_cm-1": 13, "speed_km_per_s": 2.2, "lifetime_ps": 28, "percent_of_heat": 1.3}], "heat_capacity_weighted_anharmonic_linewidth_percent_of_frequency": 6.2, "cubic_forces_at_classical_thermal_displacements_percent_of_harmonic": 20, "four_phonon_percent_of_heat_carrying_phonons_scattering": 23, "tunnelling_percent_of_conductivity": 27}, "structure": {"cell": {"a": 5.904, "b": 6.513, "c": 6.859, "alpha": 73.71, "beta": 76.99, "gamma": 70.55}, "sites": [["Tm", "2i", 0.2419, 0.2024, 0.3687], ["W", "2i", 0.3817, 0.3553, 0.7646], ["O", "2i", 0.092, 0.5194, 0.6991], ["O", "2i", 0.3581, 0.2526, 0.0321], ["O", "2i", 0.4195, 0.4752, 0.3108], ["O", "2i", 0.4759, 0.1288, 0.631], ["Cl", "2i", -0.0005, 0.031, 0.7303]], "relaxed_in": "r²SCAN", "starting_structure": "a calculated one from the Materials Project"}, "ground_state": {"method": "r²SCAN", "program": "our DFT code", "energy_above_hull_meV_per_atom": 0, "magnetic_order_without_4f_moments": "none"}, "notes_on_the_results": {"notes": ["The direction of the lowest principal value lies 39° from the normal to b and c.", "The conductivity would be 25% higher without four-phonon scattering, and 1% lower in the relaxation-time approximation.", "Our own correction for the longest sound waves, which phono3py's mesh samples poorly, gives 9% of the conductivity.", "The grains' walls are taken to scatter every phonon. The conductivity in grains includes 0.39 W/(m K) of tunnelling, which was calculated again with the walls' scattering added to the modes' widths. The values by axis within one grain include tunnelling.", "Tunnelling isn't calculated again for the mean values without four-phonon scattering and with one isotope of each element, but is held at 0.38 W/(m K).", "By the fitted force constants, the lowest optical mode at Γ is 59 cm⁻¹, with 45% of its kinetic energy on Cl, 26% on Tm, 19% on O and 11% on W; and the lowest mode of the waves that double the cell, at q = (0, 0, 1/2), is 38 cm⁻¹, with 39% of its kinetic energy on Tm, 35% on W, 13% on Cl and 13% on O. Under 40 cm⁻¹ the fit can be off by tens of cm⁻¹, and can hide a weak instability. A mode can be low because its atoms are heavy, so these shares needn't show which atom is held most loosely.", "At 600 K its phonons are strongly damped. Heat then also shifts their frequencies, which is left out, and can change the value by a third or more.", "A separate calculation of its harmonic spectrum, by frozen waves, found no imaginary mode at its own wavevectors."]}, "run_times": {"this_property": ["Drawing of randomly displaced supercells: 2 s on 4 vCPUs (AMD EPYC).", "Our DFT code, r²SCAN single point, 68 runs: from 13 s (56 atoms, 2 k-points) to 33 s (42 atoms, 2×2×2 k-mesh) on 4 vCPUs (AMD EPYC), summing to 24 min.", "Our DFT code, r²SCAN single point, 78 runs: from 9 s (70 atoms, 4 k-points) to 27 s (70 atoms, 6 k-points) on 16 vCPUs (AMD EPYC), summing to 18 min.", "Our DFT code, r²SCAN DFPT permittivity and Born charges with their ground state (14 atoms, 48 k-points, 4×4×4 k-mesh for the field's response in a reduced basis, 288-point k-mesh for the sum of the electric susceptibility): 2.0 min on 16 vCPUs (AMD EPYC).", "phono3py and FourPhonon, phonon Boltzmann transport with three-phonon scattering and randomly sampled four-phonon processes, after a fit of force constants to given forces (14 atoms, 567 three-phonon q-points): 7.8 min on 16 vCPUs (AMD EPYC).", "Together these used 9.2 vCPU-hours."]}}